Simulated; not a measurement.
{"formula": "MgNi3N", "space_group": "Pm-3m", "property": "plasma frequency and Fermi velocity", "method": {"name": "r²SCAN", "program": "The DFT code and BoltzTraP2 26.3.1", "known_error": "In our tests on 28 metals, its plasma frequencies missed the measured ones by 13% in the median and were mostly too high, most of all in the magnets Fe and FeSn, at 1.7 and 2.6 times the measured."}, "notes": ["BoltzTraP2 interpolated the bands from 819 irreducible k-points. The sums over the Fermi surface are at 300 K, without spin–orbit coupling. The plasma frequency is Drude's, unscreened. All electrons are taken to have one mean free path λ, which isn't calculated. Correlations that make electrons heavier are left out."], "values": {"plasma_frequency_eV": 3.46, "rms_fermi_velocity_1e5_m_per_s": 3.04, "resistivity_times_mean_free_path_1e-16_ohm_m2": 13.3}, "structure": {"cell": {"a": 3.777}, "sites": [["Mg", "1a", 0, 0, 0], ["Ni", "3c", 0, 0.5, 0.5], ["N", "1b", 0.5, 0.5, 0.5]], "relaxed_in": "r²SCAN", "starting_structure": "a calculated one from the Alexandria database"}, "ground_state": {"method": "r²SCAN", "program": "dft", "energy_above_hull_meV_per_atom": 107, "magnetic_order": "none"}, "notes_on_the_results": {"notes": ["On their own k-mesh, these sums have 0.53 states per eV and atom at the Fermi level."]}, "run_times": {"this_property": ["r²SCAN single point with band energies, 7 runs (5 atoms, 864 k-points): from 5 s (bands at 60 k-points) to 11 s (bands at 320 k-points) on 4 vCPUs (Intel Xeon), summing to 61 s.", "BoltzTraP2, band interpolation and Boltzmann transport, 4 runs (5 atoms, 4 bands): from 5 s (140 irreducible k-points) to 16 s (819 irreducible k-points) on 4 vCPUs (AMD EPYC), summing to 34 s.", "Together these used 6.3 vCPU-minutes."]}}